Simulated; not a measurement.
{"formula": "K3Ce(PO4)2", "space_group": "P2_1/m", "property": "band gap and magnetic moments under pressure", "method": {"name": "r²SCAN+U (U = 1 eV on Ce), from cells of slightly less and more volume with the shape and atoms relaxed, at 0 K", "program": "dft", "known_error": "In our tests of r²SCAN on nine mostly stiff crystals without moments, the gap's dE/d ln V was on average 1.0 eV from the measured one and its dE/dP 7 meV per GPa, though a soft crystal's error per GPa can be many times that, and those tests say nothing of a magnet's slopes."}, "notes": ["The remaining notes are on the crystal's structure and ground state.", "In our tests on UO₂, CeO₂ and CeF₃, the gap in r²SCAN+U was about 1 to 3 eV too narrow (against the measured gaps in Chen and Kaltsoyannis, J. Phys. Chem. C 126, 11426, 2022; Lukens et al., Chemical Science, 2023; and Itoh et al., Journal of Luminescence, 2009).", "r²SCAN+U can choose the wrong magnetic order, or give one to a crystal that really has none."], "caution": "Some of these results are doubtful; see the notes after them.", "structure": {"cell": {"a": 7.457, "b": 5.662, "c": 9.615, "beta": 90.85}, "sites": [["K", "2e", 0.0089, 0.25, 0.1907], ["K", "2e", 0.3, 0.25, 0.9165], ["K", "2e", 0.8615, 0.25, 0.5939], ["Ce", "2e", 0.5086, 0.25, 0.2912], ["P", "2e", 0.3006, 0.25, 0.5743], ["P", "2e", 0.7382, 0.25, 0.9145], ["O", "2e", 0.2148, 0.25, 0.4268], ["O", "2e", 0.5059, 0.25, 0.5572], ["O", "2e", 0.6809, 0.25, 0.0687], ["O", "2e", 0.9415, 0.25, 0.901], ["O", "4f", 0.2423, 0.0271, 0.6546], ["O", "4f", 0.3414, 0.5275, 0.1578]], "relaxed_in": "r²SCAN+U (U = 1 eV on Ce)", "starting_structure": "a measured one from the Crystallography Open Database"}, "values": {"gap_slope_with_pressure_meV_per_GPa": -3.2, "gap_slope_with_log_volume_eV": 0.18, "least_direct_gap_slope_with_log_volume_eV": 0.08, "log_moment_slope_with_log_volume": 0.03, "hydrostatic_bulk_modulus_GPa": 55.0}, "ground_state": {"method": "r²SCAN+U", "program": "dft", "energy_above_hull_meV_per_atom": 0, "band_gap_eV": 2.1, "magnetic_order": "ferromagnetic", "kind_of_order_is_decided_in_this_method": false}, "notes_on_the_results": {"notes": ["With 2% less and more volume (steps of 0.02 in ln V), and the shape and atoms relaxed, in the same magnetic order, the pressure changes by +1.17 and −1.03 GPa, which is a bulk modulus of 55.0 GPa. Each 1% of volume changes a by 0.42%, b by 0.37% and c by 0.21%, and the angles too.", "The r²SCAN+U gap changes by −3 meV when squeezed and by +4 meV when stretched, so dE/d ln V is 0.18 eV and dE/dP is −3.2 meV per GPa.", "The least direct gap changes by −2 meV when squeezed and by +1 meV when stretched, so its dE/d ln V is 0.08 eV and its dE/dP is −1.4 meV per GPa.", "The integral of the spin density's size, which is 0.08 μB per atom, changes by −0.06% when squeezed and by +0.06% when stretched, so d ln m/d ln V is 0.03. The net moment doesn't change.", "A slope of under 1 eV in the volume is within the method's error, so even its sign is unsure.", "The remaining notes are on the crystal's structure and ground state.", "The magnetic order is undecided, since the lowest states are too close to rank with confidence."]}, "run_times": {"this_property": ["r²SCAN+U relaxation in a fixed cell, 9 runs (28 atoms, 90 k-points, spin-polarised): from 2.1 min (3 steps) to 7.1 min (8 steps) on 16 vCPUs (AMD EPYC), summing to 38 min.", "r²SCAN+U single point with band energies, 3 runs (28 atoms, 90 k-points, bands at 35 k-points, spin-polarised): 60 to 92 s each on 16 vCPUs (AMD EPYC), summing to 3.6 min.", "Together these used 11 vCPU-hours."]}}